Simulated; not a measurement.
{"material": "amorphous SiO₂/largely crystalline HfO₂ with an oxide layer of 50% Ge and 50% La", "family": "dipole layers between amorphous silica and largely crystalline hafnia", "design": {"dopant": "Ge", "codopant": "La", "share": 50}, "added_cations_1e14_per_cm2": {"Ge": 3.63, "La": 3.63}, "method": "Learned potentials made this structure. NEP89 quenched the two films, and PET-MAD relaxed them, and then, with every mass set to 25 u, melted the middle of the stack at 5000 K, held it at 3200 K for 4.5 ps, cooled it to 1400 K in 9 ps and then to 100 K, and relaxed it. r²SCAN at 500 eV (PAW, Γ point, dipole correction) then relaxed it for up to 12 steps, towards 0.12 eV/Å. Atoms tagged 0 stayed where the potentials put them, and those tagged 2 moved as one body. The undoped stacks' and crystalline oxides' values were calculated beforehand in the DFT code, with the same PAW files. A threshold shift is the vacuum step of a blank, which is the same stack with a layer of HfO₂, less this stack's.", "check_against_measurements": "This method missed its check: for six elements, differences between mean shifts were 0.32 V off, where 0.25 was allowed and predicting no change gives 0.44. That supports a large change's direction, and not its size. The other quantities are unchecked. No measured shift was compared for Ge.", "limits": "There is no silicon channel, gate metal or fixed charge, and the layer was put at the interface by hand. The potentials have no explicit long-range electrostatics. PET-MAD's energies favour large dipoles more than r²SCAN's do, so it probably exaggerates differences between layers. The slab's free faces can set its gap. The melt's height is fixed by an assumed volume for each oxide, which the added thickness mostly repeats.", "note": "This is one small glass. Its step scatters from glass to glass by 0.6 to 1.2 V, depending on the layer, so only the mean of many is a prediction. A state's shares are as the DFT code divides it among the atoms, and another division would give other shares.", "zero_of_the_shifts": "The blank only adds HfO₂ to HfO₂, which should shift nothing, yet its vacuum step lies 0.26 ± 0.05 V from that of the stack with no layer, for an unknown cause. So the zero of these shifts is unsure by about that much, and those from the blank were mostly more negative than the measured ones.", "threshold_shift_of_all_cells_V": {"mean": -0.325, "standard_error": 0.071, "cells": 128, "mean_from_the_stack_with_no_layer": -0.06}, "r2SCAN": {"vacuum_step_hafnia_less_silica_eV": -0.472, "slab_gap_eV": 4.268, "highest_filled_state_shares": {"O": 0.95, "Si": 0.0, "Hf": 0.04, "Ge": 0.0, "La": 0.0}, "lowest_empty_state_shares": {"O": 0.51, "Si": 0.04, "Hf": 0.2, "Ge": 0.1, "La": 0.16}, "threshold_shift_V": -0.95, "largest_force_left_eV_per_angstrom": 0.434, "dopants": {"Ge": {"effective_coordination_number": 4.26, "oxygen_bond_angstrom": 1.778, "share_of_its_oxygens_on_Si": 0.18, "share_of_its_oxygens_on_Hf": 0.82}, "La": {"effective_coordination_number": 5.95, "oxygen_bond_angstrom": 2.465, "share_of_its_oxygens_on_Si": 0.33, "share_of_its_oxygens_on_Hf": 0.81}}, "Si_O_Si_bridges": 43, "oxygens_on_one_Si": 10, "O_O_bonds": 0}, "structure_from_the_learned_potentials": {"cell_angstrom": [10.5, 10.5, 29.0], "elements": "O O Si O O O O O O Si Si O Si Si Si O O O Si O O O Si O O O Si Si O O Si O O O Si O Si O O Si O O O O O Si O Si O Si Si O O Si Si Si O O O O O Si O O O O Si Si O O O O Hf Hf O Hf O O Hf O Hf O O Hf Hf O Hf O Hf O O O O O O Hf O O O O O Hf O Hf O O Hf Hf O O Hf O O O O O O O O O Hf O O O O Hf O O Hf Hf Hf O O Hf O Hf Hf O O O O O Hf O O O Ge O O O La La O O La O O Ge O O O Ge Ge O La O", "tags": "1000010001111101010001000001111010010001110111011001110010010001001010101112121211112221212222111111221111212121222121221211221211112222222211221111111111111111111111", "positions_angstrom": [[5.384, 4.558, 10.015], [2.27, 1.735, 8.225], [4.449, 5.534, 6.027], [8.019, 7.15, 5.035], [8.524, 3.012, 6.259], [10.489, 5.08, 10.343], [5.318, 6.712, 5.286], [0.569, 9.319, 8.475], [6.514, 10.289, 7.525], [2.426, 2.335, 9.713], [4.152, 8.452, 12.458], [5.554, 8.417, 9.245], [0.212, 1.858, 11.815], [6.011, 10.373, 13.481], [6.81, 8.898, 8.342], [0.854, 2.614, 13.09], [5.598, 1.404, 5.662], [8.31, 9.051, 8.983], [6.651, 0.181, 5.927], [6.735, 7.722, 7.233], [9.37, 0.597, 7.678], [5.269, 0.951, 12.402], [8.494, 4.187, 7.372], [1.124, 5.967, 8.15], [9.398, 8.479, 6.726], [2.342, 7.92, 7.004], [1.857, 1.486, 6.637], [9.391, 3.942, 10.037], [3.823, 2.166, 10.565], [1.607, 6.289, 13.442], [6.539, 3.997, 11.038], [7.057, 4.287, 8.072], [4.029, 6.844, 12.538], [2.818, 5.676, 5.933], [5.484, 4.293, 8.417], [10.154, 0.399, 12.269], [4.62, 2.615, 6.16], [8.17, 0.663, 5.49], [8.886, 5.684, 6.956], [4.37, 9.451, 9.624], [5.673, 8.907, 12.839], [7.497, 5.961, 13.842], [1.88, 10.378, 6.405], [3.706, 8.952, 10.98], [2.175, 3.907, 9.501], [1.425, 5.33, 9.635], [4.791, 5.529, 7.623], [2.729, 5.886, 12.295], [5.315, 0.249, 9.84], [1.972, 9.331, 7.639], [1.638, 6.504, 6.684], [7.985, 4.562, 10.578], [9.596, 2.636, 10.958], [6.709, 4.573, 14.088], [9.27, 1.555, 6.355], [6.573, 7.714, 5.613], [3.113, 9.249, 13.391], [0.367, 1.914, 6.078], [4.869, 4.063, 5.427], [6.545, 2.403, 10.683], [4.868, 2.918, 7.761], [9.285, 6.987, 6.073], [3.149, 9.836, 8.631], [6.135, 4.171, 12.592], [9.59, 3.572, 8.4], [6.321, 9.27, 5.14], [5.261, 1.467, 10.843], [9.541, 9.507, 7.982], [1.431, 1.57, 10.758], [3.066, 2.214, 5.84], [2.278, 6.172, 10.733], [0.346, 6.641, 5.682], [5.611, 1.917, 18.966], [8.458, 0.688, 19.262], [2.983, 7.95, 16.534], [3.113, 0.746, 22.428], [6.576, 7.3, 20.423], [8.363, 9.838, 21.949], [5.103, 8.614, 19.813], [6.612, 7.433, 23.963], [0.648, 0.972, 16.528], [10.113, 10.304, 15.068], [9.459, 0.225, 17.491], [9.008, 8.682, 17.304], [10.112, 5.994, 22.439], [3.109, 4.62, 23.913], [8.366, 3.329, 23.536], [1.139, 6.225, 18.282], [4.864, 8.581, 23.533], [5.93, 3.993, 19.422], [1.364, 7.11, 22.147], [4.861, 1.864, 22.142], [4.863, 7.112, 22.145], [3.111, 9.87, 23.896], [4.419, 2.234, 17.312], [8.512, 7.814, 20.157], [7.36, 1.903, 18.134], [9.807, 6.232, 20.391], [7.675, 9.347, 18.931], [2.273, 4.904, 16.112], [10.111, 7.432, 23.962], [3.113, 5.993, 22.439], [5.032, 10.361, 18.815], [1.489, 2.406, 19.83], [10.056, 5.157, 14.68], [8.46, 6.879, 18.34], [6.612, 5.996, 22.436], [8.902, 7.014, 14.668], [10.117, 2.179, 23.956], [2.636, 0.683, 20.295], [8.363, 8.584, 23.534], [5.749, 4.767, 15.359], [8.368, 4.588, 21.956], [1.367, 1.864, 22.137], [1.358, 9.835, 21.949], [6.751, 0.961, 20.392], [6.615, 9.876, 23.905], [3.042, 8.369, 19.541], [4.868, 9.836, 21.95], [10.118, 4.622, 23.914], [1.46, 9.624, 19.747], [3.113, 2.176, 23.963], [3.937, 4.82, 17.973], [3.412, 3.037, 20.036], [4.858, 4.586, 21.957], [4.862, 3.329, 23.538], [10.254, 7.603, 16.177], [6.613, 4.622, 23.907], [3.003, 6.713, 18.106], [1.52, 4.295, 14.331], [10.0, 5.325, 18.635], [3.438, 5.95, 20.239], [8.361, 7.113, 22.145], [10.115, 0.744, 22.429], [6.613, 2.182, 23.959], [1.363, 8.579, 23.534], [6.613, 0.747, 22.431], [3.115, 7.43, 23.965], [10.112, 9.874, 23.904], [8.364, 1.864, 22.143], [5.172, 0.201, 14.798], [10.354, 0.916, 20.198], [1.366, 3.328, 23.535], [1.363, 4.584, 21.954], [7.831, 3.401, 14.5], [2.895, 4.347, 12.754], [9.278, 10.111, 13.565], [10.466, 3.602, 19.427], [1.617, 10.271, 17.884], [1.8, 2.465, 17.749], [1.534, 8.302, 14.833], [3.017, 1.258, 13.491], [2.848, 2.788, 15.12], [10.156, 8.774, 19.335], [4.009, 10.116, 16.766], [7.713, 8.016, 15.932], [7.605, 0.095, 13.507], [3.117, 3.431, 16.841], [10.467, 2.738, 15.699], [2.138, 0.219, 15.387], [8.684, 4.641, 17.032], [4.333, 4.492, 19.97], [9.162, 3.855, 15.538], [9.502, 8.372, 13.366], [6.385, 5.59, 17.406], [5.077, 7.46, 18.186]]}, "structure_after_r2SCAN": {"cell_angstrom": [10.5, 10.5, 29.0], "elements": "O O Si O O O O O O Si Si O Si Si Si O O O Si O O O Si O O O Si Si O O Si O O O Si O Si O O Si O O O O O Si O Si O Si Si O O Si Si Si O O O O O Si O O O O Si Si O O O O Hf Hf O Hf O O Hf O Hf O O Hf Hf O Hf O Hf O O O O O O Hf O O O O O Hf O Hf O O Hf Hf O O Hf O O O O O O O O O Hf O O O O Hf O O Hf Hf Hf O O Hf O Hf Hf O O O O O Hf O O O Ge O O O La La O O La O O Ge O O O Ge Ge O La O", "tags": "1000010001111101010001000001111010010001110111011001110010010001001010101112121211112221212222111111221111212121222121221211221211112222222211221111111111111111111111", "positions_angstrom": [[5.321, 4.632, 9.975], [2.27, 1.735, 8.225], [4.449, 5.534, 6.027], [8.019, 7.15, 5.035], [8.524, 3.012, 6.259], [10.389, 5.15, 10.334], [5.318, 6.712, 5.286], [0.569, 9.319, 8.475], [6.514, 10.289, 7.525], [2.303, 2.344, 9.715], [4.006, 8.598, 12.511], [5.571, 8.476, 9.273], [0.056, 1.922, 11.754], [5.746, 10.586, 13.532], [6.81, 8.898, 8.342], [0.636, 2.845, 12.915], [5.598, 1.404, 5.662], [8.311, 9.051, 8.978], [6.651, 0.181, 5.927], [6.735, 7.722, 7.233], [9.37, 0.597, 7.678], [5.037, 1.042, 12.348], [8.494, 4.187, 7.372], [1.124, 5.967, 8.15], [9.398, 8.479, 6.726], [2.342, 7.92, 7.004], [1.857, 1.486, 6.637], [9.3, 4.0, 10.022], [3.713, 2.258, 10.534], [1.292, 6.498, 13.21], [6.433, 4.114, 11.052], [7.057, 4.287, 8.072], [3.839, 6.992, 12.64], [2.818, 5.676, 5.933], [5.484, 4.293, 8.417], [9.986, 0.515, 12.328], [4.62, 2.615, 6.16], [8.17, 0.663, 5.49], [8.886, 5.684, 6.956], [4.373, 9.501, 9.63], [5.505, 9.053, 12.997], [6.835, 6.141, 14.393], [1.88, 10.378, 6.405], [3.709, 8.98, 10.964], [2.008, 3.899, 9.513], [1.348, 5.358, 9.648], [4.791, 5.529, 7.623], [2.567, 6.026, 12.286], [5.258, 0.346, 9.811], [1.972, 9.331, 7.639], [1.638, 6.504, 6.684], [7.906, 4.631, 10.606], [9.448, 2.629, 10.838], [6.172, 4.665, 14.13], [9.27, 1.555, 6.355], [6.573, 7.714, 5.613], [2.929, 9.498, 13.285], [0.367, 1.914, 6.078], [4.869, 4.063, 5.427], [6.43, 2.507, 10.753], [4.868, 2.918, 7.761], [9.285, 6.987, 6.073], [3.149, 9.836, 8.631], [5.872, 4.473, 12.515], [9.59, 3.572, 8.4], [6.321, 9.27, 5.14], [5.144, 1.558, 10.816], [9.541, 9.507, 7.982], [1.317, 1.553, 10.752], [3.066, 2.214, 5.84], [2.245, 6.223, 10.675], [0.346, 6.641, 5.682], [5.051, 2.093, 18.721], [8.007, 1.279, 18.924], [2.311, 8.175, 16.17], [2.592, 1.188, 22.112], [6.064, 7.57, 20.033], [7.841, 10.28, 21.633], [4.383, 8.656, 19.573], [6.09, 7.874, 23.646], [0.406, 1.436, 16.242], [9.671, 10.452, 15.07], [9.17, 0.916, 17.248], [8.805, 9.343, 16.958], [9.591, 6.435, 22.123], [2.587, 5.061, 23.597], [7.844, 3.771, 23.219], [0.697, 6.101, 18.157], [4.342, 9.022, 23.217], [5.381, 4.191, 19.189], [0.842, 7.552, 21.831], [4.34, 2.306, 21.826], [4.342, 7.554, 21.828], [2.589, 10.312, 23.58], [3.773, 2.373, 17.168], [7.981, 8.198, 19.715], [6.697, 2.208, 17.739], [9.314, 6.686, 20.086], [7.464, 9.876, 18.554], [1.906, 5.287, 15.903], [9.59, 7.874, 23.646], [2.591, 6.435, 22.123], [4.558, 10.46, 18.663], [0.889, 2.854, 19.641], [9.581, 5.486, 14.395], [7.905, 7.202, 17.991], [6.09, 6.438, 22.12], [8.386, 7.358, 14.645], [9.595, 2.621, 23.64], [2.139, 1.156, 19.969], [7.841, 9.025, 23.218], [5.06, 4.574, 15.272], [7.846, 5.03, 21.64], [0.845, 2.305, 21.821], [0.837, 10.277, 21.633], [6.311, 1.344, 20.088], [6.094, 10.317, 23.589], [2.374, 8.684, 19.143], [4.347, 10.278, 21.634], [9.596, 5.064, 23.597], [0.938, 10.059, 19.444], [2.591, 2.618, 23.646], [3.486, 5.056, 17.745], [2.667, 3.658, 19.943], [4.337, 5.028, 21.64], [4.341, 3.771, 23.221], [9.83, 7.852, 15.965], [6.092, 5.064, 23.591], [2.405, 6.858, 17.639], [1.059, 4.575, 14.2], [9.398, 5.595, 18.434], [3.144, 6.454, 19.858], [7.84, 7.554, 21.829], [9.593, 1.186, 22.113], [6.091, 2.624, 23.642], [0.842, 9.021, 23.218], [6.091, 1.188, 22.114], [2.594, 7.872, 23.649], [9.591, 10.315, 23.588], [7.843, 2.305, 21.826], [4.867, 0.525, 14.781], [9.884, 1.22, 19.933], [0.844, 3.77, 23.219], [0.842, 5.026, 21.638], [7.387, 3.562, 14.368], [2.688, 4.509, 12.806], [8.9, 10.309, 13.512], [9.645, 3.817, 19.222], [1.253, 10.7, 17.579], [1.219, 2.968, 17.592], [1.041, 8.63, 14.389], [2.861, 1.609, 13.444], [2.181, 2.986, 15.122], [9.8, 9.029, 18.846], [3.538, 10.153, 16.613], [7.388, 8.722, 15.668], [7.312, 0.457, 13.442], [2.655, 3.714, 16.727], [10.079, 3.147, 15.36], [1.706, 0.441, 15.037], [8.195, 4.918, 16.782], [3.857, 4.857, 19.735], [8.715, 4.193, 15.284], [9.032, 8.584, 13.202], [5.878, 5.833, 17.134], [4.442, 7.725, 17.772]]}, "run_times": ["melt and quench of 2 cells with the learned potential PET-MAD, 64 runs (166 atoms): 2,904 to 7,029 s each on 4 vCPUs (AMD EPYC, Intel Xeon).", "r²SCAN relaxation, 128 runs (166 atoms): 100 to 1,535 s each on 16 vCPUs (AMD EPYC, Intel Xeon).", "HSE06 single point, 4 runs (166 atoms): 404 to 807 s each on 16 vCPUs (AMD EPYC, Intel Xeon)."]}